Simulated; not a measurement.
{"reaction": "TeCl(NHMe) → TeCl + NHMe", "what": "Loss of NHMe from chloro(methylamido)tellurium as a radical, in the gas", "ligands": {"NHMe": "methylamido"}, "about": "Each species is calculated as one uncharged molecule in vacuum, in its lowest form found, whatever its form in a real solid, liquid or vapour. Molecules are chosen to fill series, and some have never been made.", "series": ["Loss of NHMe from MCl(NHMe) as a radical, in the gas", "Loss of X from TeClX as a radical, in the gas", "Loss of NHMe from Te(NHMe)Z as a radical, in the gas"], "method": {"program": "The DFT code, in Gaussian basis sets, with all electrons and scalar relativity (X2C).", "structures": "Shapes, conformers and spins were searched with the learned potential OrbMol-v2. The lowest few of each spin were then relaxed in PBE0-D3(BJ), which also gave the harmonic vibrations. That used x2c-TZVPPall on C and H, and the energies' basis on other atoms.", "energies": "Single points on those structures, each with a search for lower electronic states, in x2c-TZVPPall (quadruple zeta from K on) with added diffuse functions, and with no counterpoise correction. Open shells are unrestricted, and so is a singlet where that lowers it. Each species has the spin that is lowest in ωB97M-V, which is the main method. ωB97M(2) is a double hybrid.", "CCSD(T)": "On restricted Hartree–Fock orbitals, in x2c-TZVPPall, plus MP2's change on going to x2c-QZVPPall with added diffuse functions. Hf to Hg instead have cc-pwCVTZ-PP and cc-pwCVQZ-PP, with core potentials. The valence is correlated, with any shells just under it, and the rest is frozen. It isn't extrapolated to a complete basis.", "thermal_terms": "An ideal gas at 1 bar, of rigid rotors with PBE0-D3(BJ)'s unscaled harmonic vibrations. The entropy of modes under about 100 cm⁻¹ is damped by Grimme's formula. Only one conformer counts, so entropies and free energies of floppy molecules are rough. All the methods share these terms, and the spin–orbit shift.", "charges_and_bond_orders": "Intrinsic charges and spin populations come from the DFT code's own form of intrinsic atomic orbitals, and bond orders are Wiberg–Mayer indices in similar orbitals.", "spin_orbit_coupling": "Its shift is that of self-consistent two-component PBE0, in a triple-zeta basis with spin–orbit core potentials on heavy atoms. A light degenerate radical has its first-order lowering instead, and a free F, Cl or Br atom has its hydride's shift plus that lowering (an atom's from the DFT code's built-in PBE atom)."}, "check_against_measurements": "This reaction counts as unchecked, as the check had too few cases like it. On 36 measured main-group bond enthalpies (nearly all to H, halogens or alkyls, and none of them to Ga or In), ωB97M-V is off by a mean of 10 kJ/mol (3.1%), and passes the marks that were set beforehand.", "check_of_the_search": "Of 139 random reactions that were searched again, with 2.5 times the effort and other random starts, 0 of 263 species and 2 of 32 saddles came out over 4 kJ/mol lower. The largest fall in a barrier was 41 kJ/mol (13%). The reaction enthalpies moved by a mean of 0.1 kJ/mol (0.04%). That leaves out 1 whose repeat hadn't ended.", "doubts": ["TeCl has a degenerate ground state, whose spin–orbit lowering (about 22 kJ/mol to first order) is treated only roughly, and may be missed in part or wholly. Every method shares that error."], "products_less_reactants": {"enthalpy_at_298_K_kJ_per_mol": {"ωB97M-V": 210.5, "PBE0-D3(BJ)": 210.1, "r²SCAN-D4": 200.0, "ωB97M(2)": 222.9, "CCSD(T)": 217.0}, "agreement": "The 5 values agree on its sign. They span 23 kJ/mol, or 11% of ωB97M-V's.", "its_parts_kJ_per_mol": {"ωB97M-V electronic energy": 248.1, "spin–orbit shift": -25.8, "PBE0-D3(BJ) zero-point energy": -14.7, "heating to 298 K": 2.9}, "PBE0-D3(BJ)_entropy_at_298_K_J_per_mol_K": 153, "ωB97M-V_Gibbs_energy_at_1_bar_kJ_per_mol": {"298 K": 165, "500 K": 133, "700 K": 102}, "D3(BJ)_dispersion's_part_of_PBE0's_value_kJ_per_mol": 9.1}, "the_broken_bond_in_PBE0-D3(BJ)": {"ligand": "NHMe", "distances_Å": {"Te–N": 1.963}, "bond_order": 1.03, "relaxed_force_constant_N_per_m": 303, "ligand's_intrinsic_charge_e": -0.22, "ligand's_Bader_charge_e": -0.38, "electronic_energy_to_part_the_unrelaxed_fragments_kJ_per_mol": 255, "their_relaxation_afterwards_kJ_per_mol": {"the rest": -3, "the ligand": -6}}, "ceilings_on_the_rate": {"method": "A rough ceiling, as no path was searched: the equilibrium constant, times the rate at which the two products would rejoin if every collision of hard spheres 5 Å across did so, and at most kT/h. A barrier to rejoining, a change of spin or the need to line up makes the real rate lower, perhaps by powers of ten. It's the forward rate alone, in the high-pressure limit, so a small molecule at a reactor's pressure can be far slower, and a surface far faster. The rates aren't checked against measurements, and an error of 10 kJ/mol changes one 8-fold at 300 °C. The methods share their entropies, whose error can be tenfold too, and isn't in the spread.", "200 °C": {"log10_of_the_rate_per_s": {"ωB97M-V": -5.3, "PBE0-D3(BJ)": -5.2, "r²SCAN-D4": -4.1, "ωB97M(2)": -6.6, "CCSD(T)": -6.0}, "spread_across_methods_in_powers_of_ten": 2.5, "in_ωB97M-V": {"set_by": "the products' parting", "ΔH_kJ_per_mol": 210, "log10_of_the_prefactor_of_exp(−ΔH/RT)_per_s": 17.9}}, "300 °C": {"log10_of_the_rate_per_s": {"ωB97M-V": -1.2, "PBE0-D3(BJ)": -1.2, "r²SCAN-D4": -0.3, "ωB97M(2)": -2.4, "CCSD(T)": -1.8}, "spread_across_methods_in_powers_of_ten": 2.1, "in_ωB97M-V": {"set_by": "the products' parting", "ΔH_kJ_per_mol": 209, "log10_of_the_prefactor_of_exp(−ΔH/RT)_per_s": 17.8}}, "400 °C": {"log10_of_the_rate_per_s": {"ωB97M-V": 1.6, "PBE0-D3(BJ)": 1.6, "r²SCAN-D4": 2.4, "ωB97M(2)": 0.6, "CCSD(T)": 1.1}, "spread_across_methods_in_powers_of_ten": 1.8, "in_ωB97M-V": {"set_by": "the products' parting", "ΔH_kJ_per_mol": 208, "log10_of_the_prefactor_of_exp(−ΔH/RT)_per_s": 17.7}}}, "species": [{"species": "TeCl(NHMe)", "name": "chloro(methylamido)tellurium", "formula": "CH4ClNTe", "spin": "singlet", "starts_relaxed": {"by the learned potential": 24, "by DFT, until clearly higher": 3}, "in_PBE0-D3(BJ)": {"bonds_to_the_centre": [{"ligand": "Cl", "count": 1, "distances_Å": {"Te–Cl": 2.373}, "bond_order": 0.78, "relaxed_force_constant_N_per_m": 191, "ligand's_intrinsic_charge_e": -0.39}, {"ligand": "NHMe", "count": 1, "distances_Å": {"Te–N": 1.963}, "bond_order": 1.03, "relaxed_force_constant_N_per_m": 303, "ligand's_intrinsic_charge_e": -0.22}], "angles_degrees": {"Cl–Te–N": [102]}, "centre's_charge_e": {"intrinsic": 0.6, "Bader": 0.9}, "dipole_moment_D": 2.43, "highest_filled_level_eV": -6.3, "orbital_gap_eV": 4.37, "zero_point_energy_kJ_per_mol": 145.6, "entropy_at_298_K_J_per_mol_K": 345, "strongest_harmonic_infrared_bands_[cm⁻¹,km/mol]": [[343, 56], [530, 99], [1118, 29], [3027, 48], [3605, 27]], "atoms_Å": "Te 0.000 0.000 0.000; Cl -0.879 1.271 1.801; C -0.276 2.311 -1.875; N 0.642 1.403 -1.214; H 0.242 2.816 -2.694; H -0.688 3.070 -1.202; H -1.104 1.741 -2.294; H 1.490 1.849 -0.895"}}, {"species": "TeCl", "name": "tellurium monochloride", "formula": "ClTe", "spin": "doublet", "⟨S²⟩_in_ωB97M-V": 0.753, "starts_relaxed": {"by the learned potential": 8, "by DFT, until clearly higher": 1}, "in_PBE0-D3(BJ)": {"bonds_to_the_centre": [{"ligand": "Cl", "count": 1, "distances_Å": {"Te–Cl": 2.31}, "bond_order": 1.04, "relaxed_force_constant_N_per_m": 254, "ligand's_intrinsic_charge_e": -0.27}], "centre's_charge_e": {"intrinsic": 0.27, "Bader": 0.44}, "centre's_intrinsic_spin_population": 0.92, "dipole_moment_D": 1.35, "highest_filled_level_eV": -6.43, "orbital_gap_eV": 2.1, "zero_point_energy_kJ_per_mol": 2.4, "entropy_at_298_K_J_per_mol_K": 253, "strongest_harmonic_infrared_bands_[cm⁻¹,km/mol]": [[394, 27]], "atoms_Å": "Te 0.000 0.000 0.000; Cl -0.025 -2.109 0.943"}}, {"species": "NHMe", "name": "methylaminyl radical", "formula": "CH4N", "smiles": "C[NH]", "spin": "doublet", "⟨S²⟩_in_ωB97M-V": 0.754}], "run_times": ["search over shapes, conformers and spins, with the learned potential OrbMol-v2, 3 runs (2 to 8 atoms): 8 to 52 s each on 4 vCPUs (AMD EPYC).", "PBE0-D3(BJ) relaxations and vibrations, in the DFT code, 3 runs (2 to 8 atoms): 23 to 333 s each on 4 vCPUs (AMD EPYC).", "single points in four functionals, with PBE0's charges and bond orders, in the DFT code, 3 runs (2 to 8 atoms): 20 to 124 s each on 4 vCPUs (AMD EPYC).", "PBE0 single points without and with spin–orbit coupling, in the DFT code, 3 runs (2 to 8 atoms): 8 to 13 s each on 4 vCPUs (AMD EPYC).", "CCSD(T) in a triple-zeta basis, and MP2 in a quadruple-zeta one, in the DFT code (8 atoms): 36 s on 8 vCPUs (AMD EPYC).", "CCSD(T) in a triple-zeta basis, and MP2 in a quadruple-zeta one, in the DFT code, 2 runs (2 to 6 atoms): 11 to 16 s each on 4 vCPUs (AMD EPYC).", "PBE0-D3(BJ) single points of the two unrelaxed fragments, in the DFT code (2 atoms): 9 s on 4 vCPUs (AMD EPYC)."]}